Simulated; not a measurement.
{"material": "amorphous Y₀.₉Ta₀.₁O₁.₆ on monolayer MoSe₂", "family": "amorphous insulators on monolayer channels", "design": {"channel": "MoSe2", "host": "Y", "guest": "Ta", "share": 0.1, "nitrogen": 0}, "what": "one periodic stack of amorphous Y₀.₉Ta₀.₁O₁.₆ and monolayer MoSe₂, with two interfaces", "formula": "Mo12Ta4Y40H8O74Se24", "method": "A stack is periodic, with one perfect trigonal prismatic sheet of 12 formula units between the two faces of a film of the insulator. The film was melted and quenched alone by the learned potential PET-MAD, with every mass set to 25 u, and four hydrogens on each face, which extra anions balance (two H₂O in an oxide). Restraints kept it within 21 Å, the anions apart, and each hydrogen on an anion near its face. That potential, with D3's dispersion, laid the sheet on the film and set the stack's height. Then r²SCAN+rVV10 relaxed its atoms for up to about eight steps at Γ, and r²SCAN at one other k-point lined up the sheet and the film's middle by the potentials at their atoms. The insulator's edges are medians over 6 cells of the glass alone, which PET-MAD quenched and r²SCAN relaxed. They are from PBE0 with 1/ε∞ of exact exchange, in one snapshot of PET-MAD's zero-point and 300 K vibrations. The sheet is cut from the 2H crystal, as r²SCAN+rVV10 relaxes that. Its edges are the free sheet's in HSE06, each moved as spin–orbit coupling moves r²SCAN's. The code is our DFT code, but for the crystal, the spin–orbit shifts and the glass's ε∞, which are VASP's.", "check_against_measurements": {"summary": "This method failed its check, against 20 barriers for holes by photoemission on MoS₂ and WS₂ of one or more layers. A change of insulator was 1.31 eV off (root mean square), where 0.5 was allowed and predicting no change gives 1.28. The values were 1.0 eV off, and the worst, one each of TiO₂ and ZnO, 2.5 eV. Three changes of channel on silica were 0.95 eV off, against 0.57. Six conduction edges by internal photoemission were from 0.4 eV too low to 1.4 eV too high. These figures are from before hydrogen was tethered to the anions in the melt. The channel's gap, which the barrier for electrons subtracts, is unchecked, as are the density, the permittivity and the bonds.", "properties": {}}, "caveats": ["The barriers rest on the dipoles of the film's faces, which the potential and the assumed amount of hydrogen set, and the standard errors leave that out. The potential feels no long-range field, and nothing keeps a film unpolarised. So a stack's barriers are for the film's middle, between faces whose own can differ by 2 eV. An insulator that is grown on a sheet may meet it quite differently, and its screening of the sheet's gap isn't included.", "A stack has a gap if r²SCAN gives it over 0.3 eV at its one k-point. The others are averaged in, and the mean is unsound if they are the majority.", "By our own rule, a cell is partly crystallised if its cations' strongest Bragg peak is over half a perfect crystal's. Glassy ones have 0.15 to 0.4 of it, and some lie between.", "The hybrid's gaps of these glasses can miss those of real films by about 2 eV either way. Silica's is 9.9 eV against a measured 8.9 (Afanas'ev and Stesmans, 2000).", "The quick quench leaves defects in some films, such as molecules of water, or silicon with under four anions."], "this_stack": {"electron_barrier_ev": 2.428, "hole_barrier_ev": 1.505, "r2scan_gap_at_one_k_point_ev": 1.774}, "mean_of_all_stacks": {"electron_barrier_ev": 2.909, "hole_barrier_ev": 1.024, "percent_with_a_gap": 100.0}, "partly_crystallised": false, "strongest_bragg_peak_of_the_cations": 0.367, "closest_pair_across_without_hydrogen": {"atoms": "Se–O", "angstrom": 2.81}, "hydrogens_on_no_anion": 0, "oxygens_with_two_or_more_hydrogens": 0, "quench_ps": 14.1, "structure_from_learned_potential": {"lattice_angstrom": [[11.46, 0.0, 0.0], [-5.73, 9.924, 0.0], [0.0, 0.0, 24.243]], "sites_fractional": [["Mo", 0.141, 0.6488, 0.0637], ["Se", 0.8062, 0.3173, 0.9972], ["Se", 0.8087, 0.3156, 0.1319], ["Mo", 0.31, 0.9818, 0.063], ["Se", 0.9741, 0.649, 0.9958], ["Se", 0.9751, 0.6516, 0.1323], ["Mo", 0.1435, 0.1507, 0.0619], ["Se", 0.8065, 0.8143, 0.9938], ["Se", 0.8049, 0.8144, 0.1297], ["Mo", 0.3069, 0.482, 0.0627], ["Se", 0.9748, 0.1499, 0.9941], ["Se", 0.9732, 0.1467, 0.1289], ["Mo", 0.4736, 0.8153, 0.0633], ["Se", 0.1415, 0.4835, 0.9942], ["Se", 0.1406, 0.4815, 0.1315], ["Mo", 0.4744, 0.3154, 0.0636], ["Se", 0.1426, 0.9823, 0.9944], ["Se", 0.1451, 0.9853, 0.1288], ["Mo", 0.639, 0.6482, 0.0626], ["Se", 0.3096, 0.3171, 0.994], ["Se", 0.3072, 0.315, 0.1311], ["Mo", 0.8057, 0.9808, 0.0619], ["Se", 0.4725, 0.6491, 0.9945], ["Se", 0.4726, 0.6484, 0.131], ["Mo", 0.641, 0.1481, 0.0644], ["Se", 0.3071, 0.8138, 0.9947], ["Se", 0.308, 0.8155, 0.1321], ["Mo", 0.808, 0.4841, 0.0645], ["Se", 0.4758, 0.1488, 0.9957], ["Se", 0.4742, 0.1483, 0.1323], ["Mo", 0.9743, 0.8162, 0.063], ["Se", 0.6409, 0.4815, 0.995], ["Se", 0.6399, 0.4834, 0.132], ["Mo", 0.9752, 0.3173, 0.0627], ["Se", 0.639, 0.9817, 0.9948], ["Se", 0.6422, 0.9818, 0.1321], ["O", 0.7698, 0.0419, 0.5888], ["O", 0.2763, 0.7818, 0.4602], ["O", 0.7898, 0.9788, 0.2709], ["Y", 0.2581, 0.7966, 0.5475], ["O", 0.9826, 0.3808, 0.5014], ["Y", 0.475, 0.4247, 0.8384], ["O", 0.6874, 0.4855, 0.8165], ["Y", 0.9693, 0.4704, 0.5805], ["Y", 0.4146, 0.6962, 0.2697], ["O", 0.4538, 0.6313, 0.6452], ["O", 0.6127, 0.4382, 0.6913], ["Y", 0.6546, 0.1397, 0.5721], ["O", 0.0315, 0.665, 0.5347], ["O", 0.0026, 0.7329, 0.7408], ["O", 0.9257, 0.6899, 0.2959], ["Y", 0.1902, 0.1834, 0.7031], ["Y", 0.7336, 0.3285, 0.8484], ["Ta", 0.2403, 0.1549, 0.5407], ["Y", 0.8747, 0.181, 0.2441], ["Y", 0.147, 0.3203, 0.4633], ["O", 0.476, 0.9413, 0.5905], ["O", 0.6574, 0.1689, 0.4872], ["Y", 0.4482, 0.4883, 0.7084], ["Y", 0.4576, 0.0664, 0.285], ["O", 0.8897, 0.2299, 0.3406], ["Y", 0.4752, 0.0216, 0.4348], ["O", 0.6329, 0.1448, 0.372], ["O", 0.219, 0.3049, 0.3812], ["Ta", 0.67, 0.4195, 0.6187], ["O", 0.8384, 0.6006, 0.6369], ["O", 0.9953, 0.0088, 0.7123], ["O", 0.3617, 0.2802, 0.7628], ["O", 0.9205, 0.4727, 0.8877], ["O", 0.6635, 0.4611, 0.3239], ["O", 0.7768, 0.1713, 0.8869], ["O", 0.4119, 0.5821, 0.4675], ["O", 0.587, 0.6494, 0.2498], ["O", 0.2505, 0.948, 0.2551], ["O", 0.4457, 0.1969, 0.446], ["O", 0.5059, 0.9027, 0.2939], ["Y", 0.4819, 0.4637, 0.2994], ["O", 0.4671, 0.5776, 0.7834], ["Y", 0.2527, 0.6085, 0.6606], ["O", 0.9622, 0.419, 0.2678], ["O", 0.6776, 0.1866, 0.2564], ["O", 0.3425, 0.9898, 0.365], ["O", 0.9302, 0.121, 0.4488], ["Y", 0.5762, 0.3607, 0.4964], ["O", 0.0974, 0.1912, 0.5505], ["O", 0.234, 0.6668, 0.3225], ["O", 0.0128, 0.7504, 0.4065], ["O", 0.1596, 0.0931, 0.4658], ["O", 0.8397, 0.3854, 0.7632], ["O", 0.2411, 0.598, 0.5707], ["O", 0.4649, 0.8139, 0.8713], ["Y", 0.7127, 0.1915, 0.7153], ["Y", 0.3628, 0.0429, 0.636], ["Y", 0.6122, 0.8474, 0.6235], ["O", 0.6143, 0.1313, 0.7989], ["O", 0.4559, 0.6153, 0.3456], ["Y", 0.4143, 0.1154, 0.7771], ["Y", 0.6833, 0.9892, 0.344], ["O", 0.5316, 0.2469, 0.584], ["Y", 0.6299, 0.7358, 0.4509], ["O", 0.7587, 0.8167, 0.6834], ["O", 0.04, 0.4794, 0.6642], ["Y", 0.0439, 0.399, 0.746], ["O", 0.2714, 0.0029, 0.549], ["Y", 0.3463, 0.6726, 0.4035], ["Y", 0.4273, 0.5567, 0.5536], ["Y", 0.8023, 0.6099, 0.3825], ["Y", 0.1571, 0.8194, 0.3281], ["O", 0.2245, 0.3963, 0.7022], ["Y", 0.6369, 0.978, 0.8455], ["Y", 0.0466, 0.5925, 0.4499], ["O", 0.4906, 0.2371, 0.8637], ["O", 0.6843, 0.5671, 0.4596], ["Y", 0.2971, 0.1631, 0.3852], ["Y", 0.7615, 0.3349, 0.32], ["O", 0.9833, 0.9092, 0.2266], ["Y", 0.1665, 0.0941, 0.2597], ["O", 0.1079, 0.0035, 0.3409], ["Y", 0.7897, 0.7939, 0.2727], ["O", 0.3588, 0.3342, 0.518], ["O", 0.7706, 0.9235, 0.8016], ["O", 0.2277, 0.9954, 0.711], ["O", 0.7745, 0.4491, 0.5453], ["O", 0.2905, 0.9015, 0.7975], ["O", 0.5596, 0.8741, 0.4177], ["Y", 0.1214, 0.392, 0.3266], ["Ta", 0.1914, 0.8068, 0.7368], ["O", 0.9037, 0.1768, 0.7346], ["O", 0.2676, 0.1756, 0.6224], ["Ta", 0.8175, 0.9794, 0.7307], ["Y", 0.9752, 0.95, 0.4118], ["Y", 0.3396, 0.6183, 0.8397], ["Y", 0.8997, 0.0142, 0.5352], ["O", 0.1398, 0.4821, 0.4123], ["O", 0.6147, 0.7529, 0.544], ["O", 0.0816, 0.2308, 0.2582], ["O", 0.7648, 0.3135, 0.6341], ["O", 0.238, 0.8044, 0.6572], ["O", 0.2195, 0.6568, 0.7485], ["O", 0.5101, 0.1418, 0.6979], ["Y", 0.8008, 0.5433, 0.7426], ["Y", 0.8331, 0.679, 0.5386], ["O", 0.8565, 0.4491, 0.4036], ["Y", 0.9507, 0.827, 0.6639], ["O", 0.1163, 0.458, 0.8309], ["O", 0.7777, 0.8034, 0.3666], ["O", 0.8449, 0.8388, 0.4802], ["O", 0.5946, 0.5065, 0.5759], ["O", 0.3809, 0.4923, 0.8905], ["O", 0.3779, 0.2282, 0.2971], ["O", 0.6606, 0.979, 0.7017], ["O", 0.2935, 0.4666, 0.2587], ["Y", 0.836, 0.2518, 0.4355], ["O", 0.9491, 0.8774, 0.5818], ["H", 0.9073, 0.6235, 0.2678], ["H", 0.0234, 0.8536, 0.2208], ["H", 0.2277, 0.386, 0.2386], ["H", 0.0003, 0.4881, 0.2401], ["H", 0.8539, 0.1966, 0.91], ["H", 0.4514, 0.1838, 0.8965], ["H", 0.0487, 0.4592, 0.8559], ["H", 0.9506, 0.5672, 0.8881]]}, "structure_after_r2scan": {"lattice_angstrom": [[11.46, 0.0, 0.0], [-5.73, 9.924, 0.0], [0.0, 0.0, 24.243]], "sites_fractional": [["Mo", 0.1089, 0.6117, 0.0623], ["Se", 0.7739, 0.2793, 0.9943], ["Se", 0.7766, 0.2791, 0.1311], ["Mo", 0.2772, 0.9443, 0.0613], ["Se", 0.9416, 0.6121, 0.9943], ["Se", 0.9428, 0.6137, 0.1313], ["Mo", 0.1102, 0.112, 0.062], ["Se", 0.7736, 0.7777, 0.9935], ["Se", 0.7745, 0.7775, 0.1306], ["Mo", 0.2755, 0.4449, 0.0629], ["Se", 0.9414, 0.1108, 0.9938], ["Se", 0.941, 0.1112, 0.1297], ["Mo", 0.4419, 0.7788, 0.0632], ["Se", 0.1107, 0.4459, 0.9933], ["Se", 0.1084, 0.4452, 0.131], ["Mo", 0.4419, 0.2784, 0.0626], ["Se", 0.1099, 0.9455, 0.9928], ["Se", 0.1135, 0.9458, 0.1284], ["Mo", 0.6072, 0.6116, 0.0625], ["Se", 0.2764, 0.2798, 0.9935], ["Se", 0.2755, 0.2771, 0.1317], ["Mo", 0.7731, 0.9434, 0.0624], ["Se", 0.441, 0.6132, 0.9942], ["Se", 0.441, 0.6117, 0.1315], ["Mo", 0.6097, 0.1115, 0.0631], ["Se", 0.2762, 0.7766, 0.9931], ["Se", 0.2747, 0.7782, 0.1315], ["Mo", 0.7752, 0.4458, 0.0631], ["Se", 0.4444, 0.1124, 0.9939], ["Se", 0.442, 0.1106, 0.1311], ["Mo", 0.9423, 0.7796, 0.062], ["Se", 0.6082, 0.4454, 0.994], ["Se", 0.6075, 0.4453, 0.1315], ["Mo", 0.9424, 0.2798, 0.0615], ["Se", 0.6069, 0.9439, 0.994], ["Se", 0.6089, 0.9448, 0.1322], ["O", 0.7834, 0.0677, 0.5986], ["O", 0.2857, 0.8027, 0.4594], ["O", 0.7827, 0.9998, 0.2726], ["Y", 0.2706, 0.8037, 0.5465], ["O", 0.9824, 0.3962, 0.5023], ["Y", 0.5073, 0.4169, 0.8345], ["O", 0.7186, 0.4796, 0.8154], ["Y", 0.9749, 0.4875, 0.5816], ["Y", 0.4052, 0.7095, 0.2706], ["O", 0.4721, 0.648, 0.6455], ["O", 0.6365, 0.4516, 0.6937], ["Y", 0.656, 0.1499, 0.5738], ["O", 0.0448, 0.6831, 0.5355], ["O", 0.0366, 0.7453, 0.7422], ["O", 0.9267, 0.7199, 0.2954], ["Y", 0.2048, 0.1908, 0.7005], ["Y", 0.7553, 0.3154, 0.8441], ["Ta", 0.2622, 0.1718, 0.5339], ["Y", 0.8717, 0.2004, 0.2445], ["Y", 0.1378, 0.3358, 0.4717], ["O", 0.4848, 0.9454, 0.5868], ["O", 0.6492, 0.1928, 0.4897], ["Y", 0.4721, 0.5033, 0.7082], ["Y", 0.4506, 0.086, 0.2874], ["O", 0.882, 0.2427, 0.3467], ["Y", 0.4639, 0.0348, 0.4402], ["O", 0.6218, 0.1699, 0.376], ["O", 0.1767, 0.2868, 0.3875], ["Ta", 0.6834, 0.4363, 0.6186], ["O", 0.8629, 0.6102, 0.6407], ["O", 0.0207, 0.0049, 0.7203], ["O", 0.3873, 0.2884, 0.755], ["O", 0.9454, 0.4425, 0.8878], ["O", 0.6703, 0.4902, 0.3242], ["O", 0.7288, 0.1193, 0.8805], ["O", 0.4395, 0.625, 0.4684], ["O", 0.5842, 0.6735, 0.2483], ["O", 0.2468, 0.9706, 0.256], ["O", 0.4221, 0.2058, 0.4588], ["O", 0.4886, 0.915, 0.2961], ["Y", 0.4868, 0.4857, 0.2962], ["O", 0.4849, 0.5725, 0.7878], ["Y", 0.2613, 0.6011, 0.6557], ["O", 0.957, 0.432, 0.2724], ["O", 0.6738, 0.1952, 0.2634], ["O", 0.3393, 0.0116, 0.3682], ["O", 0.924, 0.1426, 0.4593], ["Y", 0.591, 0.3808, 0.496], ["O", 0.1142, 0.2045, 0.5504], ["O", 0.2294, 0.6807, 0.3242], ["O", 0.0211, 0.7514, 0.4045], ["O", 0.1549, 0.102, 0.4669], ["O", 0.8735, 0.3904, 0.7603], ["O", 0.255, 0.6037, 0.5666], ["O", 0.4738, 0.7979, 0.8716], ["Y", 0.7545, 0.2034, 0.7051], ["Y", 0.3724, 0.0508, 0.6303], ["Y", 0.6303, 0.8639, 0.6288], ["O", 0.6459, 0.1542, 0.7835], ["O", 0.4499, 0.6246, 0.3442], ["Y", 0.4508, 0.131, 0.7623], ["Y", 0.6718, 0.0179, 0.3422], ["O", 0.5419, 0.2686, 0.5829], ["Y", 0.6496, 0.7751, 0.4524], ["O", 0.7808, 0.8265, 0.6861], ["O", 0.05, 0.4685, 0.6619], ["Y", 0.0746, 0.4081, 0.7469], ["O", 0.2904, 0.0157, 0.5434], ["Y", 0.3557, 0.6948, 0.4039], ["Y", 0.4522, 0.5817, 0.5521], ["Y", 0.8111, 0.6397, 0.3842], ["Y", 0.156, 0.8361, 0.3307], ["O", 0.2499, 0.4066, 0.699], ["Y", 0.6016, 0.9523, 0.8203], ["Y", 0.0502, 0.6053, 0.4507], ["O", 0.5107, 0.224, 0.8561], ["O", 0.6928, 0.5949, 0.462], ["Y", 0.2928, 0.179, 0.3878], ["Y", 0.7579, 0.3549, 0.3242], ["O", 0.9756, 0.9351, 0.226], ["Y", 0.162, 0.1123, 0.2627], ["O", 0.1052, 0.0184, 0.3427], ["Y", 0.7855, 0.8173, 0.2747], ["O", 0.3712, 0.3625, 0.52], ["O", 0.787, 0.9319, 0.8062], ["O", 0.2575, 0.0056, 0.7098], ["O", 0.786, 0.4757, 0.5447], ["O", 0.3709, 0.9144, 0.7815], ["O", 0.5663, 0.9037, 0.4183], ["Y", 0.1161, 0.4031, 0.3314], ["Ta", 0.2246, 0.8131, 0.7322], ["O", 0.9383, 0.1823, 0.7306], ["O", 0.2717, 0.1728, 0.6182], ["Ta", 0.844, 0.9837, 0.7361], ["Y", 0.9723, 0.0053, 0.4097], ["Y", 0.364, 0.594, 0.8534], ["Y", 0.9116, 0.0303, 0.5422], ["O", 0.1538, 0.5038, 0.4158], ["O", 0.649, 0.7853, 0.5473], ["O", 0.0743, 0.246, 0.2614], ["O", 0.7812, 0.3322, 0.629], ["O", 0.2499, 0.8046, 0.6535], ["O", 0.2278, 0.6507, 0.7432], ["O", 0.5455, 0.1438, 0.6817], ["Y", 0.8347, 0.5481, 0.7414], ["Y", 0.8441, 0.7024, 0.5368], ["O", 0.8487, 0.4625, 0.4075], ["Y", 0.9713, 0.8319, 0.6654], ["O", 0.1482, 0.4473, 0.8328], ["O", 0.7809, 0.8292, 0.3686], ["O", 0.8684, 0.8713, 0.4787], ["O", 0.6117, 0.531, 0.5797], ["O", 0.4211, 0.4698, 0.8964], ["O", 0.3746, 0.25, 0.3005], ["O", 0.6793, 0.9801, 0.7122], ["O", 0.2877, 0.479, 0.2609], ["Y", 0.8272, 0.2664, 0.4386], ["O", 0.9586, 0.8905, 0.5855], ["H", 0.8987, 0.6451, 0.2704], ["H", 0.0123, 0.8752, 0.2245], ["H", 0.22, 0.4001, 0.2407], ["H", 0.0034, 0.5087, 0.2482], ["H", 0.7923, 0.1108, 0.9036], ["H", 0.4676, 0.1679, 0.8879], ["H", 0.0748, 0.4388, 0.8573], ["H", 0.9796, 0.5379, 0.891]]}, "definitions": "The barrier for holes is the channel's valence edge less the insulator's, and that for electrons is the insulator's conduction edge less the channel's. By our own rule, the glass's valence edge passes over one filled level for every 20 anions, which in oxides usually puts it 0.2 to 0.7 eV under the highest, and with nitrogen can put it further. Its conduction edge passes over up to as many empty levels that are spread over fewer than ten atoms.", "run_times": ["r²SCAN and HSE06 on the channel in our DFT code, 2 runs (3 to 12 atoms): 10 to 58 s each on 16 vCPUs (AMD EPYC).", "melt, quench and vibrations of the glass with PET-MAD, 6 runs (99 atoms): 1,136 to 1,350 s each on 4 vCPUs (AMD EPYC, Intel Xeon).", "r²SCAN relaxation of the glass in our DFT code, 6 runs (99 atoms): 85 to 481 s each on 16 vCPUs (AMD EPYC, Intel Xeon).", "levels of the glass in our DFT code, once with HSE06 and twice with dielectric-dependent PBE0, 6 runs (99 atoms): 173 to 335 s each on 16 vCPUs (AMD EPYC).", "melt and quench of the film with PET-MAD, 16 runs (126 atoms): 772 to 1,404 s each on 4 vCPUs (AMD EPYC, Intel Xeon).", "relaxation of the sheet on the film with PET-MAD and D3, 16 runs (162 atoms): 324 to 1,175 s each on 4 vCPUs (AMD EPYC, Intel Xeon).", "r²SCAN+rVV10 relaxation of the stack in our DFT code, 16 runs (162 atoms): 83 to 150 s each on 16 vCPUs (AMD EPYC)."]}